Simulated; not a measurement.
{"formula": "UAs2", "space_group": "Pnma", "property": "relaxed structure and formation energy", "method": {"name": "r²SCAN", "program": "dft", "known_error": "On compounds of Pa to Cm in our tests, with or without rVV10, it missed over 50 measured formation enthalpies by 0.07 to 0.08 eV per atom and 147 volumes by 2.2% on average. Its competing phases and elements may have used any of our builds. Put on one zero, their energies agreed within 0.13 meV per atom in nine of ten, but about one magnetic run in fifty ended in another state."}, "notes": ["A learned potential took the relaxation's first steps, and DFT finished it. No distortion of lower symmetry was looked for, except any that an order of spins or orbitals brings, so the crystal may be unstable against one.", "The values with spin–orbit coupling rest on a further run, with no atom moved and the spins started along c. All the others leave it out. With Pa to Cm we haven't tested the coupling's effect on the formation energy against measurement, and it can differ much between functionals and between programs.", "The hull is built from a list of measured and predicted phases of these elements, in the same method. Most of those were relaxed by a learned potential and then loosely by DFT, which in a few left the potential's cell as it was.", "In our tests the cohesive energies of Th to Cm missed by up to 1 eV per atom.", "The states at the Fermi level are averaged over about 0.1 eV.", "A label such as As1 counts that element's sites, in the structure's order.", "A real form can lie above another if it is made at high pressure or temperature. DFT can also misrank two forms, as r²SCAN puts rutile above anatase, and hcp Co above bcc.", "A partly filled 5f shell has several states in r²SCAN, and a calculation can end in one that is up to 0.1 eV per atom above the lowest, with another gap and another ranking of the magnetic orders. In our tests, r²SCAN's volumes for metals with moments on uranium ran from 4% too small to 7% too large.", "The moments on uranium are the spins alone, without the orbital moment, which opposes the spin and is usually as large or larger. The real moments on uranium, and their order, may be quite different, and in many such metals they vanish.", "Uranium has no stable isotope, so this crystal is radioactive.", "DFT can miss strong correlation in the 5f bands of uranium, so the real states at the Fermi level may be quite different.", "r²SCAN can give a metal moments that are too large, or that the real one lacks, and can choose the wrong order."], "values": {"formation_energy_eV_per_atom": -0.847, "energy_above_hull_meV_per_atom": 40, "cohesive_energy_eV_per_atom": 4.58, "band_gap_eV": 0.0, "states_at_fermi_level_per_eV_per_atom": 0.36, "unenhanced_sommerfeld_coefficient_mJ_per_K2_per_mol_of_atoms": 0.85, "density_g_per_cm3": 9.69, "volume_Å3_per_atom": 22.17, "magnetic_order": "ferromagnetic", "kind_of_order_is_decided_in_this_method": true, "net_moment_μB_per_formula_unit": 2.04, "formation_energy_with_spin_orbit_eV_per_atom": -0.861, "band_gap_with_spin_orbit_eV": 0.0, "states_at_fermi_level_with_spin_orbit_per_eV_per_atom": 0.37, "dimensions_of_bonding": 3, "is_polar": false, "nearest_neighbours_Å": {"As–As": 2.61, "U–As": 2.93}, "neighbours": {"U": "9 As at 2.93 to 3.06 Å", "As1": "5 U (2 at 2.93, 2 at 2.99 and 1 at 3.06 Å) and 2 As at 3.06 Å", "As2": "4 As (2 at 2.61 and 2 at 3.06 Å, the nearest two 97° apart) and 4 U (1 at 3.02, 2 at 3.04 and 1 at 3.05 Å)"}, "shortest_distances_of_other_pairs_Å": {"U–U": 3.9}, "lowest_mixture_of_other_formulas": [{"formula": "U3As4", "space_group": "I-43d", "share_of_atoms": 0.778, "formation_energy_eV_per_atom": -1.077, "structure_is_from": "the Materials Project"}, {"formula": "As", "share_of_atoms": 0.222}], "energy_above_that_mixture_meV_per_atom": -10}, "measured": ["Measured on UAs2 (P4/nmm): Sommerfeld coefficient 3.9 mJ/(K² mol of atoms) (at low temperatures, from the heat capacity, on a single crystal).", "Measured on UAs2 (P4/nmm): Sommerfeld coefficient 1.9 mJ/(K²·mol of atoms) (powder, adiabatic calorimetry).", "Measured on UAs2 (P4/nmm): band gap 0 eV (a metal, no gap).", "Measured on UAs2 (P4/nmm): formation enthalpy -251 kJ/mol (298 K).", "Measured on UAs2 (P4/nmm): volume 21.15 Å³/atom (diffraction)."], "structure": {"cell": {"a": 7.136, "b": 3.899, "c": 9.559}, "sites": [["U", "4c", 0.1956, 0.25, 0.1443], ["As", "4c", 0.1085, 0.25, 0.8314], ["As", "4c", 0.1028, 0.25, 0.4522]], "relaxed_in": "r²SCAN", "before_relaxation": {"source": "a calculated one from the Materials Project", "space_group": "Pnma", "cell": {"a": 7.13, "b": 3.882, "c": 9.391}, "sites": [["U", "4c", 0.2068, 0.25, 0.1482], ["As", "4c", 0.0938, 0.25, 0.8301], ["As", "4c", 0.1056, 0.25, 0.4532]]}}, "notes_on_the_results": {"notes": ["Through its 9 As, U shares faces with 4 U, edges with 8 U, and corners with 4 U.", "The formation energy is relative to α-U and black As (not its usual form).", "The crystal lies 40 meV per atom above another structure of this formula, a measured one (COD 1541347) in space group P4/nmm. That structure has a formation energy of −0.887 eV per atom and 21.9 Å³ per atom, and is listed with 6 atoms in its primitive cell. On its own mesh of k-points, that structure's gap is zero in r²SCAN (a full calculation may find another magnetic order, and a gap that differs by about 1 eV).", "The relaxed crystal is itself among the listed phases, one from the Materials Project, and the Materials Project or the COD lists a sample in its space group."]}, "run_times": {"relaxation_and_ground_state": ["r²SCAN single point, 3 runs (12 atoms): from 14 s (168 k-points, light settings) to 22 s (36 k-points, spin-polarised) on 4 vCPUs (AMD EPYC), summing to 55 s.", "r²SCAN single point, 10 runs (spin-polarised): from 14 s (12 atoms, 168 k-points, light settings) to 2.7 min (24 atoms, 224 k-points) on 16 vCPUs, summing to 8.6 min.", "r²SCAN relaxation, 4 runs (spin-polarised): from 3.5 min (12 atoms, 144 k-points, 6 steps) to 17 min (24 atoms, 90 k-points, 8 steps) on 16 vCPUs (AMD EPYC), summing to 33 min.", "r²SCAN single point, 8 runs (spin-polarised): from 35 s (12 atoms, 168 k-points, light settings) to 4.7 min (48 atoms, 40 k-points, light settings) on 16 vCPUs (AMD EPYC), summing to 12 min.", "r²SCAN single point (48 atoms, 112 k-points, spin-polarised): 4.3 h on 32 vCPUs (Intel Xeon).", "r²SCAN relaxation, with its SCF unconverged (48 atoms, 40 k-points, spin-polarised): 15 min on 16 vCPUs (AMD EPYC).", "r²SCAN relaxation, unfinished (48 atoms, 40 k-points, spin-polarised): 5.0 h on 32 vCPUs (AMD EPYC).", "r²SCAN single point, with its SCF unconverged (48 atoms, 112 k-points, spin-polarised): 43 min on 16 vCPUs (AMD EPYC).", "r²SCAN single point with band energies, 2 runs (12 atoms, 448 k-points, spin-polarised): 2.0 min (bands at 30 k-points) and 2.8 min (bands at 174 k-points) on 16 vCPUs (AMD EPYC).", "r²SCAN single point with density of states (12 atoms, 72 k-points, 576-point k-mesh for the density of states, spin-polarised): 47 s on 16 vCPUs (AMD EPYC).", "r²SCAN+SOC single point with density of states (12 atoms, 72 k-points, 576-point k-mesh for the density of states): 86 s on 16 vCPUs (AMD EPYC).", "Together these used 330 vCPU-hours."]}}